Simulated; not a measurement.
{"formula": "TlF3", "space_group": "Pnma", "property": "shifts of the vibrations at Γ with pressure", "method": {"name": "harmonic modes at Γ, from force constants by perturbation theory in r²SCAN, in cells with 2% less and more volume, with the shape and atoms relaxed", "program": "Our DFT code, with our own scripts for the modes and their slopes", "known_error": "In our tests on 14 insulators without moments, half of 62 measured slopes, all under 10 cm⁻¹ per GPa, were met within 0.4, and nine in ten within 1.1."}, "notes": ["A Grüneisen parameter is −d ln ν/d ln V, and a slope is that times the frequency over the bulk modulus, both at zero pressure and 0 K.", "In our tests, two codes' Grüneisen parameters differed by up to 0.15 for lines above 170 cm⁻¹, and mostly by up to 0.4 for those from 90 to 150, and none under 90 was compared. For a line near 90 cm⁻¹ that pressure softens fast, they were −5.9 and −4.4.", "Polar modes are taken at their transverse frequencies.", "The vibrations are calculated without spin–orbit coupling, which can shift them with such heavy atoms.", "The remaining notes are on the crystal's structure and ground state.", "The gap of a halide in r²SCAN is typically 25 to 35% too narrow, by our tests."], "caution": "The crystal's structure or ground state is in some doubt; see the notes after the results.", "structure": {"cell": {"a": 5.908, "b": 7.023, "c": 4.828}, "sites": [["Tl", "4c", 0.1296, 0.25, 0.04], ["F", "4c", 0.464, 0.25, 0.8682], ["F", "8d", 0.1627, 0.5675, 0.8405]], "relaxed_in": "r²SCAN", "starting_structure": "a measured one from the Crystallography Open Database"}, "values": {"highest_mode_slope_cm-1_per_GPa": 3.5, "highest_mode_gruneisen_parameter": 0.45, "least_gruneisen_parameter_of_modes_from_50_cm-1": -1.2, "modes": [{"frequency_cm-1": 63, "symmetry": "Au", "allowed_in": "neither Raman nor infrared", "gruneisen_parameter": 9.7, "slope_cm-1_per_GPa": 9.4, "kinetic_energy_and_motion": "Tl 90%"}, {"frequency_cm-1": 63, "symmetry": "B2g", "allowed_in": "Raman", "gruneisen_parameter": 1.4, "slope_cm-1_per_GPa": 1.4, "kinetic_energy_and_motion": "Tl 96%"}, {"frequency_cm-1": 73, "symmetry": "Ag", "allowed_in": "Raman", "gruneisen_parameter": 1.2, "slope_cm-1_per_GPa": 1.4, "kinetic_energy_and_motion": "Tl 89%"}, {"frequency_cm-1": 76, "symmetry": "B3g", "allowed_in": "Raman", "gruneisen_parameter": 3.6, "slope_cm-1_per_GPa": 4.2, "kinetic_energy_and_motion": "Tl 86%"}, {"frequency_cm-1": 102, "symmetry": "Ag", "allowed_in": "Raman", "gruneisen_parameter": 0.0, "slope_cm-1_per_GPa": 0.0, "kinetic_energy_and_motion": "Tl 91%"}, {"frequency_cm-1": 110, "symmetry": "B1g", "allowed_in": "Raman", "gruneisen_parameter": 4.8, "slope_cm-1_per_GPa": 8.1, "kinetic_energy_and_motion": "F 63%, Tl 37%"}, {"frequency_cm-1": 115, "symmetry": "B1u", "allowed_in": "infrared", "gruneisen_parameter": -1.2, "slope_cm-1_per_GPa": -2.1, "kinetic_energy_and_motion": "F 61%, Tl 39%"}, {"frequency_cm-1": 115, "symmetry": "B1g", "allowed_in": "Raman", "gruneisen_parameter": 2.3, "slope_cm-1_per_GPa": 4.1, "kinetic_energy_and_motion": "F 57%, Tl 43%"}, {"frequency_cm-1": 123, "symmetry": "B2u", "allowed_in": "infrared", "gruneisen_parameter": 3.5, "slope_cm-1_per_GPa": 6.7, "kinetic_energy_and_motion": "F 86%"}, {"frequency_cm-1": 125, "symmetry": "B3u", "allowed_in": "infrared", "gruneisen_parameter": 0.8, "slope_cm-1_per_GPa": 1.5, "kinetic_energy_and_motion": "Tl 86%"}, {"frequency_cm-1": 129, "symmetry": "B3g", "allowed_in": "Raman", "gruneisen_parameter": 0.8, "slope_cm-1_per_GPa": 1.5, "kinetic_energy_and_motion": "F 90%"}, {"frequency_cm-1": 135, "symmetry": "B2g", "allowed_in": "Raman", "gruneisen_parameter": 0.7, "slope_cm-1_per_GPa": 1.5, "kinetic_energy_and_motion": "F 59%, Tl 41%"}, {"frequency_cm-1": 147, "symmetry": "Au", "allowed_in": "neither Raman nor infrared", "gruneisen_parameter": 1.8, "slope_cm-1_per_GPa": 4.0, "kinetic_energy_and_motion": "F 98%"}, {"frequency_cm-1": 156, "symmetry": "Ag", "allowed_in": "Raman", "gruneisen_parameter": 1.2, "slope_cm-1_per_GPa": 3.0, "kinetic_energy_and_motion": "F 97%"}, {"frequency_cm-1": 169, "symmetry": "Au", "allowed_in": "neither Raman nor infrared", "gruneisen_parameter": 2.0, "slope_cm-1_per_GPa": 5.1, "kinetic_energy_and_motion": "F 94%"}, {"frequency_cm-1": 184, "symmetry": "B1u", "allowed_in": "infrared", "gruneisen_parameter": 1.07, "slope_cm-1_per_GPa": 3.0, "kinetic_energy_and_motion": "Tl 63%, F 37%"}, {"frequency_cm-1": 187, "symmetry": "B2u", "allowed_in": "infrared", "gruneisen_parameter": 1.39, "slope_cm-1_per_GPa": 4.0, "kinetic_energy_and_motion": "F 97%"}, {"frequency_cm-1": 201, "symmetry": "B1g", "allowed_in": "Raman", "gruneisen_parameter": 1.4, "slope_cm-1_per_GPa": 4.3, "kinetic_energy_and_motion": "F 96%"}, {"frequency_cm-1": 203, "symmetry": "B2g", "allowed_in": "Raman", "gruneisen_parameter": 1.16, "slope_cm-1_per_GPa": 3.6, "kinetic_energy_and_motion": "Tl 51%, F 49%"}, {"frequency_cm-1": 206, "symmetry": "B3u", "allowed_in": "infrared", "gruneisen_parameter": 2.3, "slope_cm-1_per_GPa": 7.3, "kinetic_energy_and_motion": "F 91%"}, {"frequency_cm-1": 217, "symmetry": "Au", "allowed_in": "neither Raman nor infrared", "gruneisen_parameter": 0.94, "slope_cm-1_per_GPa": 3.1, "kinetic_energy_and_motion": "F 100%"}, {"frequency_cm-1": 226, "symmetry": "B3u", "allowed_in": "infrared", "gruneisen_parameter": 1.08, "slope_cm-1_per_GPa": 3.7, "kinetic_energy_and_motion": "F 81%, Tl 19%"}, {"frequency_cm-1": 232, "symmetry": "Ag", "allowed_in": "Raman", "gruneisen_parameter": 1.13, "slope_cm-1_per_GPa": 4.0, "kinetic_energy_and_motion": "F 92%"}, {"frequency_cm-1": 232, "symmetry": "B3g", "allowed_in": "Raman", "gruneisen_parameter": 0.51, "slope_cm-1_per_GPa": 1.8, "kinetic_energy_and_motion": "F 98%"}, {"frequency_cm-1": 247, "symmetry": "B2u", "allowed_in": "infrared", "gruneisen_parameter": 3.19, "slope_cm-1_per_GPa": 12.1, "kinetic_energy_and_motion": "F 100%"}, {"frequency_cm-1": 257, "symmetry": "B3u", "allowed_in": "infrared", "gruneisen_parameter": 1.82, "slope_cm-1_per_GPa": 7.2, "kinetic_energy_and_motion": "F 99%"}, {"frequency_cm-1": 262, "symmetry": "B3g", "allowed_in": "Raman", "gruneisen_parameter": 1.67, "slope_cm-1_per_GPa": 6.7, "kinetic_energy_and_motion": "F 100%"}, {"frequency_cm-1": 269, "symmetry": "B1u", "allowed_in": "infrared", "gruneisen_parameter": 1.36, "slope_cm-1_per_GPa": 5.6, "kinetic_energy_and_motion": "F 90%"}, {"frequency_cm-1": 284, "symmetry": "B2g", "allowed_in": "Raman", "gruneisen_parameter": 1.57, "slope_cm-1_per_GPa": 6.9, "kinetic_energy_and_motion": "F 94%"}, {"frequency_cm-1": 286, "symmetry": "Ag", "allowed_in": "Raman", "gruneisen_parameter": 1.78, "slope_cm-1_per_GPa": 7.8, "kinetic_energy_and_motion": "F 99%; stretches Tl–F"}, {"frequency_cm-1": 290, "symmetry": "B1g", "allowed_in": "Raman", "gruneisen_parameter": 1.94, "slope_cm-1_per_GPa": 8.6, "kinetic_energy_and_motion": "F 100%; stretches Tl–F"}, {"frequency_cm-1": 307, "symmetry": "B2u", "allowed_in": "infrared", "gruneisen_parameter": 1.23, "slope_cm-1_per_GPa": 5.8, "kinetic_energy_and_motion": "F 95%; stretches Tl–F"}, {"frequency_cm-1": 308, "symmetry": "B1u", "allowed_in": "infrared", "gruneisen_parameter": 0.86, "slope_cm-1_per_GPa": 4.1, "kinetic_energy_and_motion": "F 96%; stretches Tl–F"}, {"frequency_cm-1": 325, "symmetry": "B1g", "allowed_in": "Raman", "gruneisen_parameter": 0.42, "slope_cm-1_per_GPa": 2.1, "kinetic_energy_and_motion": "F 84%, Tl 16%; stretches Tl–F"}, {"frequency_cm-1": 329, "symmetry": "Au", "allowed_in": "neither Raman nor infrared", "gruneisen_parameter": 0.39, "slope_cm-1_per_GPa": 2.0, "kinetic_energy_and_motion": "F 99%; stretches Tl–F"}, {"frequency_cm-1": 339, "symmetry": "B2g", "allowed_in": "Raman", "gruneisen_parameter": 0.55, "slope_cm-1_per_GPa": 2.9, "kinetic_energy_and_motion": "F 98%; stretches Tl–F"}, {"frequency_cm-1": 378, "symmetry": "B3g", "allowed_in": "Raman", "gruneisen_parameter": 1.68, "slope_cm-1_per_GPa": 9.7, "kinetic_energy_and_motion": "F 99%; stretches Tl–F"}, {"frequency_cm-1": 387, "symmetry": "Ag", "allowed_in": "Raman", "gruneisen_parameter": 0.42, "slope_cm-1_per_GPa": 2.5, "kinetic_energy_and_motion": "F 96%; stretches Tl–F"}, {"frequency_cm-1": 391, "symmetry": "B1u", "allowed_in": "infrared", "gruneisen_parameter": 0.41, "slope_cm-1_per_GPa": 2.5, "kinetic_energy_and_motion": "F 95%; stretches Tl–F"}, {"frequency_cm-1": 394, "symmetry": "B2g", "allowed_in": "Raman", "gruneisen_parameter": 0.42, "slope_cm-1_per_GPa": 2.6, "kinetic_energy_and_motion": "F 97%; stretches Tl–F"}, {"frequency_cm-1": 421, "symmetry": "B3u", "allowed_in": "infrared", "gruneisen_parameter": 0.26, "slope_cm-1_per_GPa": 1.7, "kinetic_energy_and_motion": "F 93%; stretches Tl–F"}, {"frequency_cm-1": 433, "symmetry": "Ag", "allowed_in": "Raman", "gruneisen_parameter": 0.81, "slope_cm-1_per_GPa": 5.4, "kinetic_energy_and_motion": "F 95%; stretches Tl–F"}, {"frequency_cm-1": 436, "symmetry": "B3u", "allowed_in": "infrared", "gruneisen_parameter": 1.28, "slope_cm-1_per_GPa": 8.6, "kinetic_energy_and_motion": "F 100%; stretches Tl–F"}, {"frequency_cm-1": 486, "symmetry": "B1u", "allowed_in": "infrared", "gruneisen_parameter": 0.02, "slope_cm-1_per_GPa": 0.1, "kinetic_energy_and_motion": "F 99%; stretches Tl–F"}, {"frequency_cm-1": 505, "symmetry": "B2g", "allowed_in": "Raman", "gruneisen_parameter": 0.45, "slope_cm-1_per_GPa": 3.5, "kinetic_energy_and_motion": "F 98%; stretches Tl–F"}], "bulk_modulus_GPa": 65, "percent_change_of_axes_for_1_percent_of_volume": {"a": -0.13, "b": 0.38, "c": 0.75}}, "ground_state": {"method": "r²SCAN", "program": "our DFT code", "energy_above_hull_meV_per_atom": 0, "magnetic_order": "none"}, "notes_on_the_results": {"notes": ["A separate calculation of its harmonic spectrum, by frozen waves, found no imaginary mode at its own wavevectors.", "The remaining notes are on the crystal's structure and ground state.", "Only estimates put some other structures of this formula higher, so one may still be lower. They rest partly on a stored DFT result in VASP's r²SCAN, shifted by a fit to the scale of our DFT code's r²SCAN, and partly on a structure that a learned potential relaxed, and DFT didn't."]}, "run_times": {"this_property": ["Our DFT code, r²SCAN relaxation in a fixed cell, 8 runs (16 atoms, 200 k-points): from 6 s (1 step) to 15 s (4 steps) on 16 vCPUs (AMD EPYC), summing to 98 s.", "Our DFT code, r²SCAN DFPT Γ-point phonons with their ground state, 3 runs (16 atoms, 72 k-points): 33 to 46 s each on 16 vCPUs (Intel Xeon), summing to 2.0 min.", "Together these used 59 vCPU-minutes."]}}